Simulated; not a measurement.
{"formula": "AlTaO4", "space_group": "Pnc2", "property": "dielectric response", "method": {"name": "r²SCAN perturbation theory, at 0 K", "program": "dft", "known_error": "In our tests against measurements, in r²SCAN, electronic permittivities under 5, in transition metals' compounds, were typically 10% off (4 crystals), and static ones from 20 to 40 were 16% off (20, mostly measured at room temperature)."}, "notes": ["The indices and the reflectance, at normal incidence, hold well below the gap and above the vibrations, and the polarisability is by Clausius and Mossotti's relation. A single permittivity is a mean over directions, and the single index and the reflectance follow from the mean electronic permittivity. The principal indices are listed lowest first, and the birefringence is their spread.", "Tensors have x along a and y in the plane of a and b, and a Born tensor is that of the atom at its site's listed position, with a row for each direction of the field. An element's sites are numbered in the structure's order.", "The listed frequencies are harmonic, at Γ and transverse, with each degenerate set given once. Stability away from Γ wasn't calculated.", "The static permittivity is for a cell that keeps its shape, so it leaves out any part from a piezoelectric strain.", "The values leave out spin–orbit coupling.", "The remaining notes are on the crystal's structure and ground state.", "In a wide-gap oxide of Ti, V, Nb, Ta, Mo or W, the gap in r²SCAN is typically 0 to 15% below the measured edge of absorption, by our tests."], "values": {"static_permittivity": 20.4, "electronic_permittivity": 4.32, "ionic_permittivity": 16.1, "refractive_index": 2.08, "principal_refractive_indices": [2.045, 2.055, 2.136], "birefringence": 0.092, "reflectance_below_the_gap": 0.123, "electronic_polarisability_Å3_per_formula_unit": 7.6, "static_permittivity_tensor": [[21.3, 0, 0], [0, 21.4, 0], [0, 0, 18.6]], "electronic_permittivity_tensor": [[4.22, 0, 0], [0, 4.56, 0], [0, 0, 4.18]], "born_charges_e": [{"site": "Al", "mean": 3.47, "tensor": [[4.16, 0.7, 0], [-0.18, 3.26, 0], [0, 0, 3.0]]}, {"site": "Ta", "mean": 6.11, "tensor": [[5.19, -0.52, 0], [0.45, 6.98, 0], [0, 0, 6.14]]}, {"site": "O1", "mean": -2.3, "tensor": [[-2.74, 0.76, -0.29], [0.93, -2.23, -0.1], [-0.2, -0.18, -1.94]]}, {"site": "O2", "mean": -2.49, "tensor": [[-1.93, -0.47, 0.04], [-0.6, -2.9, 1.49], [0.25, 1.36, -2.64]]}], "infrared_active_frequencies_cm-1": [136, 152, 179, 206, 225, 267, 296, 301, 330, 343, 368, 410, 414, 450, 458, 493, 495, 527, 541, 574, 576, 666, 728, 761, 770], "permittivity_that_each_adds": [2.03, 0.05, 1.15, 2.1, 0.2, 0.4, 1.7, 1.65, 3.01, 0.04, 0.04, 0.0, 0.31, 0.09, 0.03, 1.26, 0.25, 0.18, 0.19, 0.1, 0.81, 0.23, 0.22, 0.05, 0.04], "other_optical_frequencies_cm-1": [201, 335, 391, 456, 507, 606, 678, 893], "highest_polar_longitudinal_frequency_cm-1": 888}, "structure": {"cell": {"a": 4.836, "b": 4.583, "c": 5.467}, "sites": [["Al", "2a", 0, 0, 0], ["Ta", "2b", 0.5, 0, 0.3481], ["O", "4c", 0.1715, 0.2343, 0.271], ["O", "4c", 0.3202, 0.7166, 0.5442]], "relaxed_in": "r²SCAN", "starting_structure": "a calculated one from the Alexandria database"}, "ground_state": {"method": "r²SCAN", "program": "dft", "energy_above_hull_meV_per_atom": 40, "magnetic_order": "none"}, "notes_on_the_results": {"notes": ["Of the 16.1 that the ions add to the mean permittivity, 3.01 comes from the vibration at 330 cm⁻¹ (kinetic energy 53% Al and 46% O), 2.10 from that at 206 cm⁻¹ (57% O, 26% Ta and 17% Al) and 2.03 from that at 136 cm⁻¹ (69% Ta, 16% O and 15% Al). The polar vibrations' mean frequency, weighted by what each adds and taken over inverse squares, is 237 cm⁻¹.", "The lowest optical vibration's kinetic energy is 69% Ta, 16% O and 15% Al, and the highest one's 98% O.", "The remaining notes are on the crystal's structure and ground state.", "The crystal lies 40 meV per atom above another structure of this formula, a measured one (COD 9004254) in space group Pbcn."]}, "run_times": {"this_property": ["r²SCAN DFPT Γ-point phonons, permittivity and Born charges with their ground state (12 atoms, 96 k-points, further k-points of its own for the field's response): 22 s on 16 vCPUs (Intel Xeon)."]}}